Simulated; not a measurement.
{"material": "CaSi on AlGaSb₂(001)", "family": "semiconductors under one contact", "design": {"semiconductor": "AlGaSb2", "face": "(001)", "contact": "CaSi"}, "name": "CaSi on AlGaSb₂(001)", "semiconductor": "AlGaSb2", "semiconductor_face": "(001)", "contact": "CaSi", "contact_structure": "CrB type", "contact_space_group": "Cmcm", "spin": "none, so any magnetic order is left out", "terminating_element": null, "segregated_element": null, "method": "Periodic cells of alternating semiconductor and contact, each with two interfaces and its own orientation of the contact, which takes the strain. The learned potential PET-MAD chose each cell's endings and arrangement. Our DFT code then relaxed all but the semiconductor's middle in r²SCAN (PAW, 480 eV). A barrier joins r²SCAN's Fermi level to the bulk's HSE06 band edges through the electrostatic potential in that middle, with spin–orbit coupling in the valence edge. It and the interface energy are means of the cell's two interfaces. The interface energy is against the bulk semiconductor and the strained contact, whose strain energy is the learned potential's, at the chemical potentials given, which are in the middle of any range that is left free, and against the pure element for any added atoms. That with no reservoir has each cell at the potentials that favour it least, of those that the two crystals allow with the difference between the two mixed elements held as given. A relaxation has settled once its forces are under 0.12 eV/Å and the next step promises under 0.03 eV, or once they are under 0.35 eV/Å and two steps have gained under 0.03 eV.", "check_against_measurements": {"summary": "The calculated electron barriers were compared with 84 published values, for cleanly laid metals and a few silicides on 16 semiconductors, and their difference between two semiconductors under one contact was 0.42 eV off (root mean square), or 0.38 eV without two partly finished cases. Diamond, SiC, GaN and ZnO were then set aside, as their barriers had been 0.6 to 1.2 eV off in separate checks of changing the contact, and on the other eleven it was 0.30 eV off, against 0.58 eV for predicting none, with barriers that were 0.16 eV too low on average, and nearly 0.4 eV on ZnS, ZnTe and CdTe. The difference between two contacts on one III–V crystal was worse than predicting none, and so was that between two nitrides or other such compounds on Si or Ge. On Ge, counting a later comparison, six of the seven contacts that were calculated under 0.35 eV measure 0.49 to 0.60. The ordered alloys, InAs, GaSb, AlSb, AlP, BP, BAs, BeTe, CdSe, the polar faces of CdS, compound contacts on any of these but Si and Ge, hole barriers, interface energies and the effect of changing the face are unchecked.", "properties": {"electron barrier": {"bar": "missed, with an error in a change of 0.42 eV, against a bar of 0.40 and 1.50 for predicting no change, once two partly finished cases are counted", "least_change_taken_as_resolved": "0.45 eV"}}, "failed": {"a barrier's change between two contacts on one III–V crystal": "an error in a change of 0.22 eV, against a bar of 0.40 and 0.17 for predicting no change", "a barrier's change between two nitrides or other such compounds on Si or Ge": "an error in a change of 0.36 eV, against a bar of 0.40 and 0.26 for predicting no change"}}, "notes": ["every interface is clean and at 0 K; the search lets the outer 3 to 4 Å of each crystal mix, which for a reactive metal can take up most or all of the contact, as that may be only 11 Å thick", "the search is short and can miss the lowest arrangement, and the barriers have no image lowering or band bending", "the k-mesh is shifted to leave out the zone's centre, so states at a band's very edge aren't sampled; a negative barrier means that the Fermi level lies in the band, and its size is rough", "VASP supplied the band edges' small steps from the k-mesh to the true extrema, and the spin–orbit shift", "the two mixed elements' chemical potentials differ as the energies of formation of AlSb and GaSb do, or as nearly as the contact allows", "AlGaSb₂ is an ordered crystal, which stands for the alloy with equal parts", "a parent compound's calculated gap is 0.2 to 0.4 eV too narrow, so this crystal's is probably narrower than the real alloy's"], "caution": "Some of these results are doubtful; see the notes after them.", "electron_barrier_eV": 0.25, "hole_barrier_eV": 0.6, "hse06_band_gap_eV": 0.85, "interface_energy_J_per_m2": -0.18, "interface_energy_with_no_reservoir_J_per_m2": 0.38, "values_are": "means over the cells", "cells_without_a_result": 0, "barrier_standard_error_eV": 0.13, "barrier_standard_error_is": "from the difference between a cell's two interfaces", "chemical_potentials_against_the_elements_eV": {"Al": -0.3, "Ga": -0.23, "Sb": -0.23, "Ca": -0.61, "Si": -0.61}, "cells": [{"contact_face": "(001)", "contact_strains_percent": [6.6, -2.2], "area_angstrom2": 76.0, "formula": "Al16Ca24Ga17Sb36Si16", "electron_barrier_eV": 0.03, "hole_barrier_eV": 0.82, "interface_energy_J_per_m2": -0.34, "rough_electron_barriers_at_the_semiconductors_upper_and_lower_faces_from_the_field_in_its_middle_eV": [0.33, -0.27], "k_mesh": [4, 2, 1], "largest_force_eV_per_angstrom": 0.033, "relaxation_settled": true, "thickest_mixed_layer_angstrom": 2.0, "contact_atoms": 40, "contact_atoms_over_3.6_angstrom_from_the_semiconductors": 21, "structure_from_the_learned_potential": {"lattice_angstrom": [[4.358, 4.358, 0.0], [-8.716, 8.716, 0.0], [2.654, -3.07, 40.44]], "species": ["Si", "Ca", "Si", "Ca", "Si", "Ca", "Ga", "Ca", "Ca", "Ca", "Ca", "Sb", "Sb", "Sb", "Sb", "Al", "Al", "Al", "Al", "Sb", "Sb", "Sb", "Sb", "Ga", "Ga", "Ga", "Ga", "Sb", "Sb", "Sb", "Sb", "Al", "Al", "Al", "Al", "Sb", "Sb", "Sb", "Sb", "Ga", "Ga", "Ga", "Ga", "Sb", "Sb", "Sb", "Sb", "Al", "Al", "Al", "Al", "Sb", "Sb", "Sb", "Sb", "Ga", "Ga", "Ga", "Ga", "Sb", "Sb", "Sb", "Sb", "Al", "Al", "Al", "Al", "Sb", "Sb", "Sb", "Sb", "Ga", "Ga", "Ga", "Ga", "Sb", "Sb", "Ca", "Ca", "Sb", "Ca", "Ca", "Sb", "Si", "Ca", "Si", "Ca", "Ca", "Si", "Ca", "Si", "Ca", "Ca", "Ca", "Si", "Si", "Si", "Ca", "Ca", "Ca", "Si", "Si", "Si", "Ca", "Ca", "Ca", "Si", "Si", "Si"], "cartesian_positions_angstrom": [[0.764, 1.799, -16.109], [-2.49, 6.002, -15.976], [0.493, 7.378, -15.971], [2.003, 4.692, -15.904], [-3.651, 8.878, -15.94], [-6.524, 7.799, -15.848], [-1.28, 9.092, -15.025], [-4.569, 10.557, -13.544], [-0.064, 2.214, -13.38], [0.05, 6.648, -13.108], [-4.39, 6.675, -13.013], [2.18, 4.337, -12.541], [-6.763, 8.603, -12.476], [-2.165, 4.473, -12.459], [-2.206, 8.752, -12.274], [-6.553, 10.864, -10.843], [-2.122, 2.192, -10.79], [-6.601, 6.595, -10.68], [-2.137, 6.508, -10.66], [0.029, 2.179, -9.251], [0.07, 6.543, -9.215], [-4.426, 10.877, -9.223], [-4.367, 6.562, -9.208], [0.004, 8.73, -7.675], [-4.363, 8.723, -7.66], [-0.009, -0.004, -7.684], [0.007, 4.352, -7.677], [-2.179, 8.716, -6.152], [-6.537, 8.716, -6.152], [2.179, 4.358, -6.152], [-2.179, 4.358, -6.152], [-2.179, 6.537, -4.608], [-2.179, 10.896, -4.608], [2.179, 2.179, -4.608], [2.179, 6.537, -4.608], [0.0, 6.537, -3.064], [-4.358, 6.537, -3.064], [-4.358, 10.896, -3.064], [0.0, 2.179, -3.064], [0.0, 8.716, -1.532], [-4.358, 8.716, -1.532], [0.0, 0.0, -1.532], [0.0, 4.358, -1.532], [-2.179, 8.716, 0.0], [-6.537, 8.716, 0.0], [2.179, 4.358, 0.0], [-2.179, 4.358, 0.0], [-2.179, 6.537, 1.544], [-2.179, 10.896, 1.544], [2.179, 2.179, 1.544], [2.179, 6.537, 1.544], [0.0, 6.537, 3.088], [-4.358, 6.537, 3.088], [-4.358, 10.896, 3.088], [0.0, 2.179, 3.088], [0.0, 8.716, 4.62], [-4.358, 8.716, 4.62], [0.0, 0.0, 4.62], [0.0, 4.358, 4.62], [-2.179, 8.716, 6.152], [-6.537, 8.716, 6.152], [2.179, 4.358, 6.152], [-2.179, 4.358, 6.152], [-2.107, 6.545, 7.662], [-2.199, 10.906, 7.641], [2.069, 2.188, 7.718], [2.091, 6.51, 7.743], [-4.33, 6.442, 9.077], [-4.362, 10.844, 9.182], [-0.068, 6.429, 9.362], [-0.099, 2.339, 9.336], [-8.566, 8.763, 10.602], [-4.008, 8.539, 10.573], [-3.941, 4.352, 10.66], [-1.362, 4.531, 11.202], [-6.251, 8.699, 12.074], [-1.888, 8.613, 12.397], [0.723, 2.818, 12.483], [-4.058, 10.808, 12.592], [3.017, 4.867, 12.939], [0.312, 6.546, 13.109], [-4.19, 6.576, 13.512], [-1.789, 4.533, 14.516], [2.911, 3.031, 14.878], [-7.304, 8.947, 14.953], [-5.421, 7.289, 16.579], [0.284, 3.243, 16.537], [-3.941, 10.244, 16.616], [-1.12, 5.972, 16.702], [-4.121, 4.512, 16.638], [3.356, 4.438, 16.761], [-3.017, 7.335, 18.572], [1.427, 5.896, 18.547], [-7.248, 8.763, 18.601], [-5.953, 5.965, 18.588], [-1.63, 4.54, 18.592], [2.747, 3.014, 18.604], [-4.074, 10.321, 20.592], [-4.061, 4.54, 20.569], [0.262, 3.056, 20.511], [-5.41, 7.309, 20.552], [-1.032, 5.917, 20.503], [3.284, 4.395, 20.548], [-2.841, 7.383, 22.556], [1.404, 5.88, 22.457], [-7.335, 8.764, 22.568], [-5.93, 5.996, 22.518], [-1.564, 4.55, 22.471], [2.652, 3.006, 22.477]]}, "structure_relaxed_in_r2scan": {"lattice_angstrom": [[4.358, 4.358, 0.0], [-8.716, 8.716, 0.0], [2.652, -3.076, 40.442]], "species": ["Si", "Ca", "Si", "Ca", "Si", "Ca", "Ga", "Ca", "Ca", "Ca", "Ca", "Sb", "Sb", "Sb", "Sb", "Al", "Al", "Al", "Al", "Sb", "Sb", "Sb", "Sb", "Ga", "Ga", "Ga", "Ga", "Sb", "Sb", "Sb", "Sb", "Al", "Al", "Al", "Al", "Sb", "Sb", "Sb", "Sb", "Ga", "Ga", "Ga", "Ga", "Sb", "Sb", "Sb", "Sb", "Al", "Al", "Al", "Al", "Sb", "Sb", "Sb", "Sb", "Ga", "Ga", "Ga", "Ga", "Sb", "Sb", "Sb", "Sb", "Al", "Al", "Al", "Al", "Sb", "Sb", "Sb", "Sb", "Ga", "Ga", "Ga", "Ga", "Sb", "Sb", "Ca", "Ca", "Sb", "Ca", "Ca", "Sb", "Si", "Ca", "Si", "Ca", "Ca", "Si", "Ca", "Si", "Ca", "Ca", "Ca", "Si", "Si", "Si", "Ca", "Ca", "Ca", "Si", "Si", "Si", "Ca", "Ca", "Ca", "Si", "Si", "Si"], "cartesian_positions_angstrom": [[0.741, 1.812, -16.089], [-2.478, 5.987, -16.027], [0.489, 7.392, -15.977], [2.012, 4.682, -15.942], [-3.659, 8.864, -15.94], [-6.535, 7.808, -15.874], [-1.303, 9.101, -15.031], [-4.569, 10.532, -13.612], [-0.074, 2.224, -13.398], [0.034, 6.646, -13.128], [-4.37, 6.719, -13.102], [2.176, 4.334, -12.518], [-6.754, 8.595, -12.456], [-2.179, 4.479, -12.43], [-2.187, 8.762, -12.257], [-6.553, 10.864, -10.85], [-2.134, 2.184, -10.788], [-6.575, 6.596, -10.68], [-2.157, 6.515, -10.653], [0.027, 2.177, -9.249], [0.062, 6.536, -9.209], [-4.416, 10.878, -9.224], [-4.365, 6.559, -9.174], [0.004, 8.72, -7.673], [-4.361, 8.73, -7.658], [-0.009, -0.007, -7.694], [0.008, 4.347, -7.685], [-2.179, 8.716, -6.152], [-6.537, 8.716, -6.152], [2.179, 4.358, -6.152], [-2.179, 4.358, -6.152], [-2.179, 6.537, -4.608], [-2.179, 10.896, -4.608], [2.179, 2.179, -4.608], [2.179, 6.537, -4.608], [0.0, 6.537, -3.064], [-4.358, 6.537, -3.064], [-4.358, 10.896, -3.064], [0.0, 2.179, -3.064], [0.0, 8.716, -1.532], [-4.358, 8.716, -1.532], [0.0, 0.0, -1.532], [0.0, 4.358, -1.532], [-2.179, 8.716, 0.0], [-6.537, 8.716, 0.0], [2.179, 4.358, 0.0], [-2.179, 4.358, 0.0], [-2.179, 6.537, 1.544], [-2.179, 10.896, 1.544], [2.179, 2.179, 1.544], [2.179, 6.537, 1.544], [0.0, 6.537, 3.088], [-4.358, 6.537, 3.088], [-4.358, 10.896, 3.088], [0.0, 2.179, 3.088], [0.0, 8.716, 4.62], [-4.358, 8.716, 4.62], [0.0, 0.0, 4.62], [0.0, 4.358, 4.62], [-2.179, 8.716, 6.152], [-6.537, 8.716, 6.152], [2.179, 4.358, 6.152], [-2.179, 4.358, 6.152], [-2.096, 6.546, 7.667], [-2.19, 10.909, 7.652], [2.089, 2.181, 7.724], [2.117, 6.51, 7.747], [-4.327, 6.429, 9.082], [-4.353, 10.849, 9.194], [-0.044, 6.413, 9.334], [-0.068, 2.373, 9.32], [-8.563, 8.784, 10.596], [-4.015, 8.526, 10.581], [-3.927, 4.332, 10.684], [-1.341, 4.556, 11.202], [-6.264, 8.727, 12.087], [-1.898, 8.582, 12.348], [0.676, 2.83, 12.529], [-4.031, 10.804, 12.6], [2.982, 4.856, 12.895], [0.287, 6.542, 13.221], [-4.222, 6.58, 13.596], [-1.803, 4.533, 14.529], [2.922, 3.057, 14.874], [-7.308, 8.939, 14.969], [-5.442, 7.282, 16.575], [0.296, 3.258, 16.548], [-3.964, 10.241, 16.654], [-1.115, 5.979, 16.696], [-4.114, 4.491, 16.67], [3.331, 4.486, 16.758], [-3.015, 7.342, 18.567], [1.408, 5.89, 18.55], [-7.248, 8.778, 18.599], [-5.928, 5.973, 18.598], [-1.615, 4.542, 18.591], [2.782, 3.024, 18.6], [-4.06, 10.334, 20.597], [-4.063, 4.56, 20.574], [0.268, 3.06, 20.517], [-5.414, 7.325, 20.557], [-1.064, 5.9, 20.519], [3.252, 4.403, 20.546], [-2.848, 7.388, 22.542], [1.398, 5.908, 22.435], [-7.335, 8.762, 22.55], [-5.921, 5.999, 22.525], [-1.573, 4.534, 22.489], [2.679, 3.012, 22.484]]}}, {"contact_face": "(110)", "contact_strains_percent": [0.6, -0.1], "area_angstrom2": 114.0, "formula": "Al24Ca41Ga22Sb54Si30", "electron_barrier_eV": 0.37, "hole_barrier_eV": 0.48, "interface_energy_J_per_m2": -0.17, "k_mesh": [4, 2, 1], "largest_force_eV_per_angstrom": 0.083, "relaxation_settled": true, "thickest_mixed_layer_angstrom": 2.6, "contact_atoms": 71, "contact_atoms_over_3.6_angstrom_from_the_semiconductors": 49, "structure_from_the_learned_potential": {"lattice_angstrom": [[4.358, 8.716, 0.0], [-8.716, 8.716, 0.0], [2.776, -3.425, 41.525]], "species": ["Si", "Si", "Si", "Si", "Si", "Si", "Si", "Si", "Si", "Si", "Ca", "Ca", "Ca", "Ca", "Ca", "Ca", "Ca", "Ca", "Ca", "Ca", "Sb", "Sb", "Sb", "Sb", "Sb", "Sb", "Al", "Al", "Al", "Al", "Al", "Ca", "Al", "Sb", "Sb", "Sb", "Sb", "Sb", "Sb", "Ga", "Ga", "Ga", "Ga", "Ga", "Ga", "Sb", "Sb", "Sb", "Sb", "Sb", "Sb", "Al", "Al", "Al", "Al", "Al", "Al", "Sb", "Sb", "Sb", "Sb", "Sb", "Sb", "Ga", "Ga", "Ga", "Ga", "Ga", "Ga", "Sb", "Sb", "Sb", "Sb", "Sb", "Sb", "Al", "Al", "Al", "Al", "Al", "Al", "Sb", "Sb", "Sb", "Sb", "Sb", "Sb", "Ga", "Ga", "Ga", "Ga", "Ga", "Ga", "Sb", "Sb", "Sb", "Sb", "Sb", "Sb", "Al", "Al", "Al", "Al", "Al", "Al", "Sb", "Sb", "Sb", "Sb", "Sb", "Sb", "Ga", "Ca", "Ga", "Ga", "Ga", "Sb", "Sb", "Sb", "Sb", "Ca", "Ca", "Sb", "Ca", "Sb", "Ca", "Ca", "Ca", "Ca", "Ca", "Ca", "Si", "Si", "Si", "Si", "Si", "Si", "Si", "Si", "Si", "Si", "Ca", "Ca", "Ca", "Ca", "Ca", "Ca", "Ca", "Ca", "Ca", "Ca", "Si", "Si", "Si", "Si", "Si", "Si", "Si", "Si", "Si", "Si", "Ca", "Ca", "Ca", "Ca", "Ca", "Ca", "Ca", "Ca", "Ca", "Ca"], "cartesian_positions_angstrom": [[-4.656, 14.256, -17.035], [0.56, 3.75, -17.026], [-5.522, 7.178, -17.016], [1.469, 10.659, -16.979], [-2.015, 8.866, -16.971], [-4.398, 9.228, -16.474], [-0.874, 11.004, -16.402], [1.731, 5.857, -16.374], [-1.805, 4.057, -16.363], [-3.516, 16.305, -16.349], [-5.615, 11.925, -15.557], [-2.232, 13.653, -15.448], [-0.42, 1.458, -15.215], [0.366, 8.417, -15.068], [-3.136, 6.628, -14.979], [-2.81, 10.262, -14.338], [0.173, 4.754, -14.103], [-6.097, 8.344, -13.967], [0.785, 11.776, -13.905], [-5.21, 15.179, -13.764], [-6.785, 11.14, -12.98], [2.389, 9.19, -12.704], [-1.175, 14.287, -12.646], [-3.628, 12.673, -12.642], [-1.856, 8.366, -12.315], [-1.826, 4.581, -11.932], [0.721, 7.09, -11.968], [-2.395, 10.742, -10.942], [-2.157, 2.264, -10.745], [-6.6, 9.794, -10.692], [-6.477, 7.139, -10.613], [2.034, 4.409, -10.524], [-2.252, 6.58, -10.364], [-4.474, 15.234, -9.481], [-0.114, 10.952, -9.382], [-4.46, 10.798, -9.253], [-0.004, 2.046, -9.201], [0.103, 6.658, -9.201], [-4.455, 6.609, -9.002], [-4.386, 4.316, -7.693], [-4.355, 8.771, -7.578], [-4.327, 13.15, -7.778], [-0.022, -0.178, -7.71], [0.017, 4.338, -7.698], [0.006, 8.835, -7.701], [-2.179, 13.075, -6.152], [-6.537, 8.716, -6.152], [2.179, 4.358, -6.152], [2.179, 8.716, -6.152], [-2.179, 4.358, -6.152], [-2.179, 8.716, -6.152], [-2.179, 10.896, -4.608], [-6.537, 6.537, -4.608], [-6.537, 10.896, -4.608], [2.179, 6.537, -4.608], [-2.179, 2.179, -4.608], [-2.179, 6.537, -4.608], [0.0, 10.896, -3.064], [-4.358, 6.537, -3.064], [-4.358, 10.896, -3.064], [-4.358, 15.254, -3.064], [0.0, 2.179, -3.064], [0.0, 6.537, -3.064], [-4.358, 4.358, -1.532], [-4.358, 8.716, -1.532], [-4.358, 13.075, -1.532], [0.0, 0.0, -1.532], [0.0, 4.358, -1.532], [0.0, 8.716, -1.532], [-2.179, 13.075, 0.0], [-6.537, 8.716, 0.0], [2.179, 4.358, 0.0], [2.179, 8.716, 0.0], [-2.179, 4.358, 0.0], [-2.179, 8.716, 0.0], [-2.179, 10.896, 1.544], [-6.537, 6.537, 1.544], [-6.537, 10.896, 1.544], [2.179, 6.537, 1.544], [-2.179, 2.179, 1.544], [-2.179, 6.537, 1.544], [0.0, 10.896, 3.088], [-4.358, 6.537, 3.088], [-4.358, 10.896, 3.088], [-4.358, 15.254, 3.088], [0.0, 2.179, 3.088], [0.0, 6.537, 3.088], [-4.358, 4.358, 4.62], [-4.358, 8.716, 4.62], [-4.358, 13.075, 4.62], [0.0, 0.0, 4.62], [0.0, 4.358, 4.62], [0.0, 8.716, 4.62], [-2.179, 13.075, 6.152], [-6.537, 8.716, 6.152], [2.179, 4.358, 6.152], [2.179, 8.716, 6.152], [-2.179, 4.358, 6.152], [-2.179, 8.716, 6.152], [-2.224, 10.917, 7.797], [-6.64, 6.511, 7.663], [-6.479, 10.893, 7.803], [2.08, 6.549, 7.586], [-2.033, 2.178, 7.692], [-2.35, 6.545, 7.635], [-0.137, 6.498, 8.984], [-4.492, 15.005, 9.118], [-4.481, 6.485, 9.276], [0.15, 10.882, 9.205], [0.038, 2.307, 9.411], [-4.355, 11.099, 9.521], [4.3, 8.551, 10.395], [1.506, 4.898, 10.882], [0.039, 8.58, 10.556], [-4.422, 8.746, 10.748], [-3.749, 4.305, 10.743], [2.234, 7.973, 12.116], [-2.063, 8.311, 12.291], [-6.905, 8.24, 12.288], [-1.626, 5.325, 12.283], [-3.599, 13.614, 11.798], [-0.224, 2.117, 12.809], [-0.984, 12.322, 12.747], [-4.549, 6.53, 13.015], [-6.103, 12.24, 13.501], [0.44, 9.751, 13.778], [0.559, 5.958, 14.633], [-5.662, 9.477, 14.915], [4.066, 7.545, 14.773], [-3.037, 4.296, 15.026], [-2.437, 11.314, 15.07], [-1.681, 1.727, 15.936], [1.847, 3.524, 16.08], [-3.488, 13.948, 16.276], [-4.364, 6.958, 16.116], [-0.881, 8.683, 16.215], [-0.529, 3.814, 16.647], [0.292, 10.753, 16.729], [-3.227, 9.017, 16.761], [2.894, 5.6, 16.813], [-6.694, 7.287, 16.794], [-1.873, 6.418, 17.922], [-4.501, 11.656, 18.004], [1.595, 8.152, 17.878], [-1.032, 13.394, 17.965], [0.723, 1.178, 17.871], [-4.853, 7.982, 19.115], [1.244, 4.515, 19.133], [-1.357, 9.726, 19.121], [-3.986, 14.973, 19.165], [-2.202, 2.76, 19.036], [-6.167, 10.594, 20.324], [-0.039, 7.096, 20.335], [-2.665, 12.328, 20.364], [3.439, 8.856, 20.304], [-3.525, 5.351, 20.323], [0.202, 2.227, 20.913], [-2.398, 7.45, 20.915], [-5.023, 12.675, 20.952], [1.094, 9.202, 20.904], [-1.525, 14.419, 20.933], [-1.093, 4.814, 22.121], [-3.714, 10.073, 22.142], [2.402, 6.568, 22.149], [-0.214, 11.8, 22.128], [-7.203, 8.329, 22.147], [-4.065, 6.388, 23.263], [-6.687, 11.628, 23.332], [-0.537, 8.113, 23.242], [-3.19, 13.398, 23.313], [2.937, 9.883, 23.293]]}, "structure_relaxed_in_r2scan": {"lattice_angstrom": [[4.358, 8.716, 0.0], [-8.716, 8.716, 0.0], [2.75, -3.448, 41.516]], "species": ["Si", "Si", "Si", "Si", "Si", "Si", "Si", "Si", "Si", "Si", "Ca", "Ca", "Ca", "Ca", "Ca", "Ca", "Ca", "Ca", "Ca", "Ca", "Sb", "Sb", "Sb", "Sb", "Sb", "Sb", "Al", "Al", "Al", "Al", "Al", "Ca", "Al", "Sb", "Sb", "Sb", "Sb", "Sb", "Sb", "Ga", "Ga", "Ga", "Ga", "Ga", "Ga", "Sb", "Sb", "Sb", "Sb", "Sb", "Sb", "Al", "Al", "Al", "Al", "Al", "Al", "Sb", "Sb", "Sb", "Sb", "Sb", "Sb", "Ga", "Ga", "Ga", "Ga", "Ga", "Ga", "Sb", "Sb", "Sb", "Sb", "Sb", "Sb", "Al", "Al", "Al", "Al", "Al", "Al", "Sb", "Sb", "Sb", "Sb", "Sb", "Sb", "Ga", "Ga", "Ga", "Ga", "Ga", "Ga", "Sb", "Sb", "Sb", "Sb", "Sb", "Sb", "Al", "Al", "Al", "Al", "Al", "Al", "Sb", "Sb", "Sb", "Sb", "Sb", "Sb", "Ga", "Ca", "Ga", "Ga", "Ga", "Sb", "Sb", "Sb", "Sb", "Ca", "Ca", "Sb", "Ca", "Sb", "Ca", "Ca", "Ca", "Ca", "Ca", "Ca", "Si", "Si", "Si", "Si", "Si", "Si", "Si", "Si", "Si", "Si", "Ca", "Ca", "Ca", "Ca", "Ca", "Ca", "Ca", "Ca", "Ca", "Ca", "Si", "Si", "Si", "Si", "Si", "Si", "Si", "Si", "Si", "Si", "Ca", "Ca", "Ca", "Ca", "Ca", "Ca", "Ca", "Ca", "Ca", "Ca"], "cartesian_positions_angstrom": [[-4.643, 14.249, -17.065], [0.588, 3.758, -17.032], [-5.519, 7.189, -17.031], [1.477, 10.673, -17.0], [-2.004, 8.887, -16.985], [-4.363, 9.246, -16.483], [-0.866, 11.018, -16.413], [1.742, 5.86, -16.4], [-1.795, 4.06, -16.381], [-3.511, 16.305, -16.397], [-5.583, 11.918, -15.532], [-2.212, 13.642, -15.472], [-0.412, 1.439, -15.219], [0.398, 8.417, -15.105], [-3.106, 6.629, -15.007], [-2.787, 10.278, -14.323], [0.187, 4.739, -14.118], [-6.078, 8.336, -14.026], [0.831, 11.794, -13.893], [-5.188, 15.212, -13.809], [-6.829, 11.092, -12.979], [2.375, 9.194, -12.698], [-1.154, 14.295, -12.673], [-3.634, 12.696, -12.641], [-1.831, 8.357, -12.333], [-1.736, 4.535, -11.907], [0.7, 7.133, -11.967], [-2.379, 10.742, -10.941], [-2.146, 2.241, -10.723], [-6.627, 9.789, -10.675], [-6.469, 7.115, -10.62], [1.991, 4.427, -10.58], [-2.255, 6.556, -10.396], [-4.48, 15.229, -9.491], [-0.121, 10.958, -9.363], [-4.467, 10.808, -9.264], [0.005, 2.042, -9.173], [0.083, 6.666, -9.201], [-4.45, 6.612, -9.01], [-4.377, 4.33, -7.688], [-4.351, 8.772, -7.578], [-4.334, 13.155, -7.778], [-0.017, -0.182, -7.698], [0.016, 4.339, -7.702], [0.001, 8.829, -7.69], [-2.179, 13.075, -6.152], [-6.537, 8.716, -6.152], [2.179, 4.358, -6.152], [2.179, 8.716, -6.152], [-2.179, 4.358, -6.152], [-2.179, 8.716, -6.152], [-2.179, 10.896, -4.608], [-6.537, 6.537, -4.608], [-6.537, 10.896, -4.608], [2.179, 6.537, -4.608], [-2.179, 2.179, -4.608], [-2.179, 6.537, -4.608], [0.0, 10.896, -3.064], [-4.358, 6.537, -3.064], [-4.358, 10.896, -3.064], [-4.358, 15.254, -3.064], [0.0, 2.179, -3.064], [0.0, 6.537, -3.064], [-4.358, 4.358, -1.532], [-4.358, 8.716, -1.532], [-4.358, 13.075, -1.532], [0.0, 0.0, -1.532], [0.0, 4.358, -1.532], [0.0, 8.716, -1.532], [-2.179, 13.075, 0.0], [-6.537, 8.716, 0.0], [2.179, 4.358, 0.0], [2.179, 8.716, 0.0], [-2.179, 4.358, 0.0], [-2.179, 8.716, 0.0], [-2.179, 10.896, 1.544], [-6.537, 6.537, 1.544], [-6.537, 10.896, 1.544], [2.179, 6.537, 1.544], [-2.179, 2.179, 1.544], [-2.179, 6.537, 1.544], [0.0, 10.896, 3.088], [-4.358, 6.537, 3.088], [-4.358, 10.896, 3.088], [-4.358, 15.254, 3.088], [0.0, 2.179, 3.088], [0.0, 6.537, 3.088], [-4.358, 4.358, 4.62], [-4.358, 8.716, 4.62], [-4.358, 13.075, 4.62], [0.0, 0.0, 4.62], [0.0, 4.358, 4.62], [0.0, 8.716, 4.62], [-2.179, 13.075, 6.152], [-6.537, 8.716, 6.152], [2.179, 4.358, 6.152], [2.179, 8.716, 6.152], [-2.179, 4.358, 6.152], [-2.179, 8.716, 6.152], [-2.238, 10.904, 7.79], [-6.661, 6.508, 7.663], [-6.481, 10.876, 7.804], [2.081, 6.56, 7.588], [-2.053, 2.17, 7.686], [-2.334, 6.55, 7.634], [-0.13, 6.512, 8.996], [-4.5, 15.012, 9.142], [-4.486, 6.49, 9.256], [0.131, 10.886, 9.19], [0.019, 2.305, 9.391], [-4.356, 11.087, 9.517], [4.265, 8.556, 10.408], [1.499, 4.881, 10.854], [0.014, 8.603, 10.553], [-4.431, 8.716, 10.713], [-3.815, 4.324, 10.721], [2.183, 7.969, 12.103], [-2.082, 8.327, 12.266], [-6.911, 8.224, 12.272], [-1.677, 5.345, 12.28], [-3.645, 13.581, 11.834], [-0.27, 2.104, 12.787], [-0.986, 12.32, 12.742], [-4.566, 6.534, 13.03], [-6.165, 12.254, 13.485], [0.427, 9.755, 13.799], [0.52, 5.984, 14.611], [-5.716, 9.516, 14.905], [4.036, 7.565, 14.736], [-3.076, 4.314, 15.023], [-2.461, 11.347, 15.066], [-1.716, 1.744, 15.899], [1.803, 3.544, 16.066], [-3.517, 13.963, 16.23], [-4.401, 6.986, 16.099], [-0.893, 8.678, 16.233], [-0.539, 3.808, 16.641], [0.276, 10.762, 16.744], [-3.244, 9.03, 16.755], [2.873, 5.605, 16.812], [-6.722, 7.302, 16.793], [-1.899, 6.423, 17.901], [-4.536, 11.662, 17.975], [1.572, 8.158, 17.862], [-1.059, 13.41, 17.943], [0.707, 1.191, 17.856], [-4.876, 7.997, 19.11], [1.216, 4.528, 19.132], [-1.38, 9.723, 19.122], [-4.015, 14.979, 19.155], [-2.221, 2.776, 19.033], [-6.19, 10.609, 20.298], [-0.068, 7.098, 20.318], [-2.688, 12.345, 20.345], [3.416, 8.866, 20.276], [-3.547, 5.354, 20.306], [0.188, 2.22, 20.919], [-2.419, 7.436, 20.907], [-5.039, 12.673, 20.944], [1.085, 9.187, 20.898], [-1.536, 14.419, 20.907], [-1.105, 4.796, 22.105], [-3.732, 10.063, 22.121], [2.388, 6.558, 22.132], [-0.221, 11.79, 22.107], [-7.215, 8.318, 22.132], [-4.084, 6.385, 23.268], [-6.706, 11.621, 23.342], [-0.565, 8.116, 23.243], [-3.209, 13.393, 23.314], [2.923, 9.884, 23.296]]}}, {"contact_face": "(021)", "contact_strains_percent": [-1.2, -4.1], "area_angstrom2": 114.0, "formula": "Al24Ca42Ga24Sb55Si32", "electron_barrier_eV": 0.3, "hole_barrier_eV": 0.54, "interface_energy_J_per_m2": -0.14, "rough_electron_barriers_at_the_semiconductors_upper_and_lower_faces_from_the_field_in_its_middle_eV": [0.13, 0.48], "k_mesh": [4, 2, 1], "largest_force_eV_per_angstrom": 0.039, "relaxation_settled": true, "thickest_mixed_layer_angstrom": 1.8, "contact_atoms": 74, "contact_atoms_over_3.6_angstrom_from_the_semiconductors": 55, "structure_from_the_learned_potential": {"lattice_angstrom": [[8.716, 0.0, 0.0], [0.0, 13.075, 0.0], [-0.025, -3.935, 42.429]], "species": ["Ca", "Ca", "Ca", "Ca", "Si", "Si", "Si", "Si", "Si", "Si", "Si", "Si", "Ca", "Ca", "Ca", "Ca", "Ca", "Ca", "Ca", "Ca", "Sb", "Sb", "Sb", "Sb", "Ca", "Sb", "Sb", "Al", "Al", "Al", "Al", "Al", "Al", "Sb", "Sb", "Sb", "Sb", "Sb", "Sb", "Ga", "Ga", "Ga", "Ga", "Ga", "Ga", "Sb", "Sb", "Sb", "Sb", "Sb", "Sb", "Al", "Al", "Al", "Al", "Al", "Al", "Sb", "Sb", "Sb", "Sb", "Sb", "Sb", "Ga", "Ga", "Ga", "Ga", "Ga", "Ga", "Sb", "Sb", "Sb", "Sb", "Sb", "Sb", "Al", "Al", "Al", "Al", "Al", "Al", "Sb", "Sb", "Sb", "Sb", "Sb", "Sb", "Ga", "Ga", "Ga", "Ga", "Ga", "Ga", "Sb", "Sb", "Sb", "Sb", "Sb", "Sb", "Al", "Al", "Al", "Al", "Al", "Al", "Sb", "Sb", "Sb", "Sb", "Sb", "Sb", "Ga", "Ga", "Ga", "Ga", "Ga", "Ga", "Ca", "Sb", "Sb", "Sb", "Sb", "Sb", "Sb", "Sb", "Ca", "Ca", "Ca", "Ca", "Ca", "Ca", "Ca", "Ca", "Si", "Si", "Si", "Si", "Si", "Si", "Si", "Si", "Ca", "Ca", "Ca", "Ca", "Ca", "Ca", "Ca", "Ca", "Si", "Si", "Si", "Si", "Si", "Si", "Si", "Si", "Ca", "Ca", "Ca", "Ca", "Ca", "Ca", "Ca", "Ca", "Si", "Si", "Si", "Si", "Si", "Si", "Si", "Si", "Ca", "Ca", "Ca", "Ca"], "cartesian_positions_angstrom": [[4.364, 11.221, -17.898], [6.552, 4.697, -17.843], [2.176, 4.698, -17.843], [0.005, 11.228, -17.825], [6.531, 13.002, -16.755], [2.197, 13.003, -16.755], [4.365, 6.461, -16.718], [0.006, 6.497, -16.627], [4.366, 8.745, -16.074], [6.546, 2.214, -16.02], [2.184, 2.215, -16.021], [0.008, 8.842, -15.813], [2.383, 10.531, -14.841], [6.341, 10.532, -14.839], [4.365, 3.969, -14.793], [0.007, 3.943, -14.751], [0.005, 0.51, -14.616], [6.519, 7.03, -14.558], [2.21, 7.031, -14.557], [4.363, 0.611, -14.574], [2.2, 4.445, -12.528], [6.528, 4.441, -12.528], [2.183, 12.86, -12.437], [6.54, 12.854, -12.439], [0.004, 10.267, -12.346], [5.869, 8.791, -12.05], [2.845, 8.799, -12.052], [2.156, 2.17, -11.033], [6.562, 2.165, -11.033], [2.243, 6.458, -10.792], [6.468, 6.452, -10.79], [6.336, 11.004, -10.547], [2.387, 11.01, -10.545], [4.358, 2.182, -9.406], [8.716, 2.193, -9.383], [8.714, 6.562, -9.31], [8.719, 10.872, -9.178], [4.356, 6.439, -9.162], [4.363, 10.966, -8.868], [-0.0, 0.077, -7.734], [8.716, 4.351, -7.755], [8.716, 8.665, -7.685], [4.358, 0.196, -7.634], [4.357, 4.259, -7.694], [4.357, 8.608, -7.643], [6.537, 13.075, -6.152], [6.537, 4.358, -6.152], [6.537, 8.716, -6.152], [2.179, 0.0, -6.152], [2.179, 4.358, -6.152], [2.179, 8.716, -6.152], [6.537, 10.896, -4.608], [6.537, 2.179, -4.608], [6.537, 6.537, -4.608], [2.179, 10.896, -4.608], [2.179, 2.179, -4.608], [2.179, 6.537, -4.608], [0.0, 10.896, -3.064], [8.716, 2.179, -3.064], [8.716, 6.537, -3.064], [4.358, 10.896, -3.064], [4.358, 2.179, -3.064], [4.358, 6.537, -3.064], [0.0, 0.0, -1.532], [8.716, 4.358, -1.532], [8.716, 8.716, -1.532], [4.358, 0.0, -1.532], [4.358, 4.358, -1.532], [4.358, 8.716, -1.532], [6.537, 13.075, 0.0], [6.537, 4.358, 0.0], [6.537, 8.716, 0.0], [2.179, 0.0, 0.0], [2.179, 4.358, 0.0], [2.179, 8.716, 0.0], [6.537, 10.896, 1.544], [6.537, 2.179, 1.544], [6.537, 6.537, 1.544], [2.179, 10.896, 1.544], [2.179, 2.179, 1.544], [2.179, 6.537, 1.544], [0.0, 10.896, 3.088], [8.716, 2.179, 3.088], [8.716, 6.537, 3.088], [4.358, 10.896, 3.088], [4.358, 2.179, 3.088], [4.358, 6.537, 3.088], [0.0, 0.0, 4.62], [8.716, 4.358, 4.62], [8.716, 8.716, 4.62], [4.358, 0.0, 4.62], [4.358, 4.358, 4.62], [4.358, 8.716, 4.62], [6.537, 13.075, 6.152], [6.537, 4.358, 6.152], [6.537, 8.716, 6.152], [2.179, 0.0, 6.152], [2.179, 4.358, 6.152], [2.179, 8.716, 6.152], [6.532, 10.89, 7.665], [6.536, 2.185, 7.746], [6.53, 6.538, 7.618], [2.173, 10.894, 7.65], [2.179, 2.186, 7.768], [2.17, 6.534, 7.621], [8.704, 6.573, 9.084], [4.354, 6.573, 9.081], [4.344, 10.851, 9.16], [0.002, 10.854, 9.162], [4.392, 2.191, 9.469], [8.679, 2.192, 9.468], [8.699, 8.677, 10.68], [4.368, 8.676, 10.68], [4.412, 4.655, 10.867], [8.651, 4.654, 10.87], [4.384, 12.832, 10.896], [8.685, 12.836, 10.899], [2.176, 2.278, 11.724], [2.174, 8.47, 12.176], [6.533, 8.595, 12.196], [2.175, 5.333, 12.41], [6.529, 5.309, 12.434], [6.531, 12.324, 12.456], [2.175, 12.377, 12.481], [6.521, 2.227, 13.348], [0.038, 4.033, 14.696], [4.286, 4.032, 14.699], [2.159, 10.328, 14.834], [0.054, 0.443, 14.802], [4.268, 0.444, 14.808], [6.517, 10.364, 14.863], [6.514, 7.087, 15.03], [2.158, 7.079, 15.078], [2.161, 2.257, 15.961], [6.518, 2.213, 16.067], [4.336, 8.74, 16.226], [8.695, 8.741, 16.225], [6.522, 4.532, 16.804], [4.339, 11.067, 16.86], [8.706, 11.067, 16.859], [2.164, 4.531, 16.84], [6.521, 12.834, 17.965], [2.161, 12.847, 17.967], [4.341, 6.283, 18.016], [8.698, 6.284, 18.012], [4.309, 2.753, 18.083], [8.728, 2.753, 18.082], [6.518, 9.301, 18.198], [2.158, 9.304, 18.201], [4.337, 11.09, 19.302], [8.698, 11.092, 19.304], [6.518, 4.474, 19.268], [2.159, 4.497, 19.292], [4.343, 0.311, 20.041], [8.701, 0.317, 20.047], [6.523, 6.789, 20.059], [2.16, 6.794, 20.068], [4.341, 8.548, 21.193], [8.697, 8.55, 21.2], [6.521, 2.034, 21.21], [2.161, 2.036, 21.218], [4.34, 5.014, 21.367], [8.695, 5.012, 21.356], [6.52, 11.582, 21.358], [2.158, 11.583, 21.36], [4.341, 0.245, 22.478], [8.697, 0.258, 22.494], [6.528, 6.75, 22.49], [2.15, 6.753, 22.496], [4.342, 2.526, 23.272], [8.698, 2.548, 23.31], [6.521, 9.055, 23.237], [2.16, 9.055, 23.238], [4.34, 10.841, 24.413], [8.698, 10.836, 24.42], [6.544, 4.302, 24.457], [2.136, 4.301, 24.457]]}, "structure_relaxed_in_r2scan": {"lattice_angstrom": [[8.716, 0.0, 0.0], [0.0, 13.075, 0.0], [-0.016, -3.801, 42.409]], "species": ["Ca", "Ca", "Ca", "Ca", "Si", "Si", "Si", "Si", "Si", "Si", "Si", "Si", "Ca", "Ca", "Ca", "Ca", "Ca", "Ca", "Ca", "Ca", "Sb", "Sb", "Sb", "Sb", "Ca", "Sb", "Sb", "Al", "Al", "Al", "Al", "Al", "Al", "Sb", "Sb", "Sb", "Sb", "Sb", "Sb", "Ga", "Ga", "Ga", "Ga", "Ga", "Ga", "Sb", "Sb", "Sb", "Sb", "Sb", "Sb", "Al", "Al", "Al", "Al", "Al", "Al", "Sb", "Sb", "Sb", "Sb", "Sb", "Sb", "Ga", "Ga", "Ga", "Ga", "Ga", "Ga", "Sb", "Sb", "Sb", "Sb", "Sb", "Sb", "Al", "Al", "Al", "Al", "Al", "Al", "Sb", "Sb", "Sb", "Sb", "Sb", "Sb", "Ga", "Ga", "Ga", "Ga", "Ga", "Ga", "Sb", "Sb", "Sb", "Sb", "Sb", "Sb", "Al", "Al", "Al", "Al", "Al", "Al", "Sb", "Sb", "Sb", "Sb", "Sb", "Sb", "Ga", "Ga", "Ga", "Ga", "Ga", "Ga", "Ca", "Sb", "Sb", "Sb", "Sb", "Sb", "Sb", "Sb", "Ca", "Ca", "Ca", "Ca", "Ca", "Ca", "Ca", "Ca", "Si", "Si", "Si", "Si", "Si", "Si", "Si", "Si", "Ca", "Ca", "Ca", "Ca", "Ca", "Ca", "Ca", "Ca", "Si", "Si", "Si", "Si", "Si", "Si", "Si", "Si", "Ca", "Ca", "Ca", "Ca", "Ca", "Ca", "Ca", "Ca", "Si", "Si", "Si", "Si", "Si", "Si", "Si", "Si", "Ca", "Ca", "Ca", "Ca"], "cartesian_positions_angstrom": [[4.361, 11.188, -17.881], [6.55, 4.679, -17.831], [2.171, 4.679, -17.83], [0.002, 11.195, -17.805], [6.526, 12.998, -16.744], [2.195, 12.997, -16.744], [4.361, 6.46, -16.685], [0.002, 6.5, -16.633], [4.36, 8.745, -16.051], [6.539, 2.204, -16.016], [2.182, 2.204, -16.016], [0.002, 8.832, -15.872], [2.38, 10.526, -14.792], [6.34, 10.526, -14.792], [4.36, 3.986, -14.734], [0.002, 3.954, -14.71], [0.002, 0.522, -14.571], [6.547, 7.037, -14.503], [2.174, 7.037, -14.503], [4.36, 0.62, -14.531], [2.187, 4.465, -12.531], [6.533, 4.464, -12.531], [2.192, 12.854, -12.428], [6.528, 12.854, -12.428], [0.001, 10.306, -12.349], [6.07, 8.794, -12.081], [2.648, 8.795, -12.081], [2.15, 2.183, -11.037], [6.568, 2.183, -11.037], [2.202, 6.485, -10.794], [6.516, 6.485, -10.794], [6.348, 10.969, -10.557], [2.371, 10.97, -10.557], [4.359, 2.189, -9.411], [8.717, 2.201, -9.373], [8.717, 6.532, -9.261], [8.717, 10.902, -9.168], [4.359, 6.463, -9.209], [4.359, 10.944, -8.896], [0.0, 0.081, -7.726], [8.716, 4.345, -7.733], [8.716, 8.676, -7.694], [4.358, 0.174, -7.651], [4.358, 4.294, -7.714], [4.358, 8.604, -7.647], [6.537, 13.075, -6.152], [6.537, 4.358, -6.152], [6.537, 8.716, -6.152], [2.179, 0.0, -6.152], [2.179, 4.358, -6.152], [2.179, 8.716, -6.152], [6.537, 10.896, -4.608], [6.537, 2.179, -4.608], [6.537, 6.537, -4.608], [2.179, 10.896, -4.608], [2.179, 2.179, -4.608], [2.179, 6.537, -4.608], [0.0, 10.896, -3.064], [8.716, 2.179, -3.064], [8.716, 6.537, -3.064], [4.358, 10.896, -3.064], [4.358, 2.179, -3.064], [4.358, 6.537, -3.064], [0.0, 0.0, -1.532], [8.716, 4.358, -1.532], [8.716, 8.716, -1.532], [4.358, 0.0, -1.532], [4.358, 4.358, -1.532], [4.358, 8.716, -1.532], [6.537, 13.075, 0.0], [6.537, 4.358, 0.0], [6.537, 8.716, 0.0], [2.179, 0.0, 0.0], [2.179, 4.358, 0.0], [2.179, 8.716, 0.0], [6.537, 10.896, 1.544], [6.537, 2.179, 1.544], [6.537, 6.537, 1.544], [2.179, 10.896, 1.544], [2.179, 2.179, 1.544], [2.179, 6.537, 1.544], [0.0, 10.896, 3.088], [8.716, 2.179, 3.088], [8.716, 6.537, 3.088], [4.358, 10.896, 3.088], [4.358, 2.179, 3.088], [4.358, 6.537, 3.088], [0.0, 0.0, 4.62], [8.716, 4.358, 4.62], [8.716, 8.716, 4.62], [4.358, 0.0, 4.62], [4.358, 4.358, 4.62], [4.358, 8.716, 4.62], [6.537, 13.075, 6.152], [6.537, 4.358, 6.152], [6.537, 8.716, 6.152], [2.179, 0.0, 6.152], [2.179, 4.358, 6.152], [2.179, 8.716, 6.152], [6.535, 10.891, 7.681], [6.535, 2.167, 7.744], [6.535, 6.53, 7.666], [2.177, 10.895, 7.664], [2.177, 2.152, 7.764], [2.176, 6.531, 7.675], [8.706, 6.479, 9.171], [4.362, 6.481, 9.168], [4.344, 10.818, 9.191], [0.009, 10.817, 9.191], [4.385, 2.128, 9.404], [8.686, 2.126, 9.402], [8.682, 8.632, 10.68], [4.386, 8.634, 10.68], [4.42, 4.591, 11.054], [8.643, 4.588, 11.058], [4.383, 12.86, 10.851], [8.682, 12.859, 10.85], [2.175, 2.472, 11.631], [2.176, 8.43, 12.17], [6.534, 8.663, 12.212], [2.173, 5.57, 12.584], [6.53, 5.518, 12.499], [6.533, 12.308, 12.402], [2.174, 12.532, 12.446], [6.526, 2.267, 13.392], [-0.0, 4.154, 14.623], [4.338, 4.154, 14.626], [2.167, 10.379, 14.763], [0.062, 0.528, 14.754], [4.274, 0.529, 14.756], [6.524, 10.423, 14.834], [6.524, 7.15, 15.051], [2.167, 7.14, 15.16], [2.167, 2.362, 15.903], [6.525, 2.276, 16.071], [4.343, 8.817, 16.217], [8.706, 8.818, 16.213], [6.525, 4.599, 16.819], [4.338, 11.14, 16.83], [8.71, 11.14, 16.831], [2.167, 4.592, 16.852], [6.525, 12.918, 17.929], [2.165, 12.94, 17.919], [4.351, 6.357, 18.01], [8.698, 6.358, 18.007], [4.318, 2.819, 18.051], [8.731, 2.819, 18.05], [6.526, 9.368, 18.182], [2.165, 9.378, 18.184], [4.34, 11.194, 19.262], [8.708, 11.195, 19.265], [6.524, 4.555, 19.267], [2.166, 4.568, 19.29], [4.342, 0.394, 20.021], [8.706, 0.396, 20.022], [6.527, 6.866, 20.057], [2.163, 6.867, 20.061], [4.345, 8.635, 21.174], [8.702, 8.637, 21.182], [6.525, 2.124, 21.197], [2.164, 2.125, 21.211], [4.348, 5.107, 21.363], [8.7, 5.104, 21.358], [6.526, 11.684, 21.339], [2.164, 11.685, 21.343], [4.346, 0.353, 22.463], [8.702, 0.364, 22.471], [6.53, 6.865, 22.487], [2.159, 6.865, 22.489], [4.346, 2.623, 23.288], [8.702, 2.64, 23.306], [6.524, 9.159, 23.238], [2.165, 9.159, 23.239], [4.344, 10.972, 24.401], [8.703, 10.966, 24.409], [6.544, 4.42, 24.45], [2.144, 4.419, 24.45]]}}, {"contact_face": "(021)", "contact_strains_percent": [4.1, 1.1], "area_angstrom2": 95.0, "formula": "Al20Ca32Ga20Sb46Si24", "electron_barrier_eV": 0.3, "hole_barrier_eV": 0.55, "interface_energy_J_per_m2": -0.08, "rough_electron_barriers_at_the_semiconductors_upper_and_lower_faces_from_the_field_in_its_middle_eV": [0.67, -0.07], "k_mesh": [4, 4, 1], "largest_force_eV_per_angstrom": 0.059, "relaxation_settled": true, "thickest_mixed_layer_angstrom": 2.9, "contact_atoms": 56, "contact_atoms_over_3.6_angstrom_from_the_semiconductors": 37, "structure_from_the_learned_potential": {"lattice_angstrom": [[4.358, 8.716, 0.0], [-8.716, 4.358, 0.0], [-1.049, 2.296, 41.935]], "species": ["Ca", "Ca", "Ca", "Si", "Si", "Si", "Si", "Si", "Si", "Ca", "Ca", "Ca", "Ca", "Ca", "Ca", "Sb", "Sb", "Sb", "Sb", "Sb", "Sb", "Ca", "Al", "Al", "Al", "Al", "Al", "Sb", "Sb", "Sb", "Sb", "Sb", "Ga", "Ga", "Ga", "Ga", "Ga", "Sb", "Sb", "Sb", "Sb", "Sb", "Al", "Al", "Al", "Al", "Al", "Sb", "Sb", "Sb", "Sb", "Sb", "Ga", "Ga", "Ga", "Ga", "Ga", "Sb", "Sb", "Sb", "Sb", "Sb", "Al", "Al", "Al", "Al", "Al", "Sb", "Sb", "Sb", "Sb", "Sb", "Ga", "Ga", "Ga", "Ga", "Ga", "Sb", "Sb", "Sb", "Sb", "Sb", "Al", "Al", "Al", "Al", "Al", "Sb", "Sb", "Sb", "Sb", "Sb", "Ga", "Ga", "Ga", "Ga", "Ca", "Ga", "Sb", "Ca", "Sb", "Sb", "Sb", "Ca", "Sb", "Ca", "Ca", "Ca", "Ca", "Si", "Si", "Si", "Si", "Si", "Si", "Ca", "Ca", "Ca", "Ca", "Ca", "Ca", "Si", "Si", "Si", "Si", "Si", "Si", "Ca", "Ca", "Ca", "Ca", "Ca", "Ca", "Si", "Si", "Si", "Si", "Si", "Si", "Ca", "Ca", "Ca"], "cartesian_positions_angstrom": [[0.009, 5.056, -17.902], [-4.302, 10.856, -17.866], [-4.372, 3.584, -17.852], [-2.777, 6.051, -16.796], [1.624, 7.492, -16.779], [-7.064, 4.613, -16.733], [-3.516, 8.309, -16.177], [0.889, 9.752, -16.121], [0.866, 2.528, -16.058], [-6.223, 9.326, -15.176], [-1.879, 3.473, -15.161], [-1.925, 10.721, -14.741], [3.793, 8.907, -14.631], [-1.024, 7.248, -14.582], [-5.106, 5.99, -14.542], [0.861, 9.811, -13.319], [1.797, 7.116, -13.04], [-6.876, 4.289, -12.519], [-2.632, 4.823, -12.514], [-2.588, 8.827, -12.196], [-5.464, 8.447, -12.189], [0.269, 4.413, -11.806], [-2.408, 2.477, -11.11], [-6.347, 6.26, -10.83], [-2.236, 11.052, -10.789], [-2.201, 6.678, -10.664], [2.438, 6.348, -10.63], [-0.053, 2.2, -9.474], [-4.366, 2.197, -9.312], [0.089, 6.482, -9.231], [-4.338, 6.459, -9.092], [-4.237, 10.963, -9.068], [-4.342, 4.283, -7.642], [-4.368, 8.698, -7.654], [-0.019, 0.106, -7.681], [-0.016, 4.288, -7.707], [0.019, 8.742, -7.72], [-6.537, 4.358, -6.152], [2.179, 4.358, -6.152], [2.179, 8.716, -6.152], [-2.179, 4.358, -6.152], [-2.179, 8.716, -6.152], [-2.179, 10.896, -4.608], [-6.537, 6.537, -4.608], [2.179, 6.537, -4.608], [-2.179, 2.179, -4.608], [-2.179, 6.537, -4.608], [-4.358, 2.179, -3.064], [-4.358, 6.537, -3.064], [-4.358, 10.896, -3.064], [0.0, 2.179, -3.064], [0.0, 6.537, -3.064], [-4.358, 4.358, -1.532], [-4.358, 8.716, -1.532], [0.0, 0.0, -1.532], [0.0, 4.358, -1.532], [0.0, 8.716, -1.532], [-6.537, 4.358, 0.0], [2.179, 4.358, 0.0], [2.179, 8.716, 0.0], [-2.179, 4.358, 0.0], [-2.179, 8.716, 0.0], [-2.179, 10.896, 1.544], [-6.537, 6.537, 1.544], [2.179, 6.537, 1.544], [-2.179, 2.179, 1.544], [-2.179, 6.537, 1.544], [-4.358, 2.179, 3.088], [-4.358, 6.537, 3.088], [-4.358, 10.896, 3.088], [0.0, 2.179, 3.088], [0.0, 6.537, 3.088], [-4.358, 4.358, 4.62], [-4.358, 8.716, 4.62], [0.0, 0.0, 4.62], [0.0, 4.358, 4.62], [0.0, 8.716, 4.62], [-6.537, 4.358, 6.152], [2.179, 4.358, 6.152], [2.179, 8.716, 6.152], [-2.179, 4.358, 6.152], [-2.179, 8.716, 6.152], [-2.378, 10.892, 7.734], [-6.416, 6.549, 7.669], [2.223, 6.516, 7.724], [-2.114, 2.188, 7.614], [-2.24, 6.538, 7.736], [-0.014, 10.865, 8.974], [0.102, 2.062, 9.076], [0.005, 6.702, 9.254], [-4.491, 11.01, 9.465], [-4.353, 6.505, 9.422], [-0.334, 4.28, 10.303], [-4.088, 8.762, 10.924], [-4.374, 4.114, 10.71], [0.47, 9.056, 10.823], [-0.628, 0.463, 11.546], [-1.81, 9.276, 11.915], [-2.099, 3.76, 12.153], [0.964, 6.676, 12.396], [-6.21, 3.377, 12.568], [-6.264, 7.969, 12.972], [-1.562, 7.652, 14.16], [-3.984, 5.737, 13.762], [2.73, 8.339, 14.441], [0.35, 10.43, 14.239], [-4.062, 9.868, 14.41], [-0.186, 4.094, 14.588], [-7.459, 5.0, 14.843], [-5.867, 7.473, 15.707], [-1.476, 8.998, 16.342], [3.014, 10.338, 16.147], [-2.427, 3.777, 16.466], [-2.305, 11.191, 16.58], [2.034, 5.203, 16.572], [-0.721, 6.34, 17.477], [3.602, 7.72, 17.553], [-5.022, 4.868, 17.589], [-3.966, 8.653, 17.842], [0.561, 10.139, 17.946], [0.512, 2.867, 17.887], [-2.292, 3.858, 18.926], [2.084, 5.262, 19.014], [-2.295, 11.123, 18.992], [-3.049, 6.106, 19.602], [1.316, 7.531, 19.635], [-7.384, 4.663, 19.622], [2.95, 9.978, 20.74], [-5.786, 7.079, 20.761], [-1.44, 8.532, 20.7], [-4.648, 10.916, 20.972], [-4.644, 3.653, 20.963], [-0.295, 5.115, 20.934], [-3.035, 6.058, 22.054], [1.318, 7.553, 22.072], [-7.38, 4.631, 22.067], [-3.778, 8.309, 22.717], [0.562, 9.839, 22.707], [0.584, 2.521, 22.751], [-2.122, 3.514, 23.888], [2.166, 4.962, 23.89], [-2.212, 10.769, 23.916]]}, "structure_relaxed_in_r2scan": {"lattice_angstrom": [[4.358, 8.716, 0.0], [-8.716, 4.358, 0.0], [-1.044, 2.348, 41.95]], "species": ["Ca", "Ca", "Ca", "Si", "Si", "Si", "Si", "Si", "Si", "Ca", "Ca", "Ca", "Ca", "Ca", "Ca", "Sb", "Sb", "Sb", "Sb", "Sb", "Sb", "Ca", "Al", "Al", "Al", "Al", "Al", "Sb", "Sb", "Sb", "Sb", "Sb", "Ga", "Ga", "Ga", "Ga", "Ga", "Sb", "Sb", "Sb", "Sb", "Sb", "Al", "Al", "Al", "Al", "Al", "Sb", "Sb", "Sb", "Sb", "Sb", "Ga", "Ga", "Ga", "Ga", "Ga", "Sb", "Sb", "Sb", "Sb", "Sb", "Al", "Al", "Al", "Al", "Al", "Sb", "Sb", "Sb", "Sb", "Sb", "Ga", "Ga", "Ga", "Ga", "Ga", "Sb", "Sb", "Sb", "Sb", "Sb", "Al", "Al", "Al", "Al", "Al", "Sb", "Sb", "Sb", "Sb", "Sb", "Ga", "Ga", "Ga", "Ga", "Ca", "Ga", "Sb", "Ca", "Sb", "Sb", "Sb", "Ca", "Sb", "Ca", "Ca", "Ca", "Ca", "Si", "Si", "Si", "Si", "Si", "Si", "Ca", "Ca", "Ca", "Ca", "Ca", "Ca", "Si", "Si", "Si", "Si", "Si", "Si", "Ca", "Ca", "Ca", "Ca", "Ca", "Ca", "Si", "Si", "Si", "Si", "Si", "Si", "Ca", "Ca", "Ca"], "cartesian_positions_angstrom": [[-0.001, 5.019, -17.919], [-4.316, 10.814, -17.884], [-4.385, 3.562, -17.866], [-2.787, 6.018, -16.774], [1.608, 7.469, -16.807], [-7.079, 4.584, -16.72], [-3.543, 8.29, -16.174], [0.85, 9.701, -16.133], [0.836, 2.514, -16.079], [-6.228, 9.323, -15.182], [-1.919, 3.453, -15.15], [-1.92, 10.723, -14.754], [3.768, 8.904, -14.633], [-1.02, 7.247, -14.608], [-5.13, 5.977, -14.551], [0.832, 9.844, -13.317], [1.776, 7.109, -13.058], [-6.937, 4.312, -12.488], [-2.658, 4.805, -12.499], [-2.541, 8.822, -12.186], [-5.449, 8.47, -12.179], [0.247, 4.387, -11.828], [-2.363, 2.424, -11.134], [-6.36, 6.281, -10.815], [-2.208, 11.058, -10.786], [-2.19, 6.652, -10.668], [2.421, 6.355, -10.651], [-0.038, 2.214, -9.429], [-4.335, 2.208, -9.304], [0.091, 6.489, -9.216], [-4.329, 6.464, -9.091], [-4.239, 10.954, -9.084], [-4.342, 4.283, -7.636], [-4.367, 8.702, -7.65], [-0.011, 0.092, -7.682], [-0.009, 4.296, -7.7], [0.018, 8.759, -7.717], [-6.537, 4.358, -6.152], [2.179, 4.358, -6.152], [2.179, 8.716, -6.152], [-2.179, 4.358, -6.152], [-2.179, 8.716, -6.152], [-2.179, 10.896, -4.608], [-6.537, 6.537, -4.608], [2.179, 6.537, -4.608], [-2.179, 2.179, -4.608], [-2.179, 6.537, -4.608], [-4.358, 2.179, -3.064], [-4.358, 6.537, -3.064], [-4.358, 10.896, -3.064], [0.0, 2.179, -3.064], [0.0, 6.537, -3.064], [-4.358, 4.358, -1.532], [-4.358, 8.716, -1.532], [0.0, 0.0, -1.532], [0.0, 4.358, -1.532], [0.0, 8.716, -1.532], [-6.537, 4.358, 0.0], [2.179, 4.358, 0.0], [2.179, 8.716, 0.0], [-2.179, 4.358, 0.0], [-2.179, 8.716, 0.0], [-2.179, 10.896, 1.544], [-6.537, 6.537, 1.544], [2.179, 6.537, 1.544], [-2.179, 2.179, 1.544], [-2.179, 6.537, 1.544], [-4.358, 2.179, 3.088], [-4.358, 6.537, 3.088], [-4.358, 10.896, 3.088], [0.0, 2.179, 3.088], [0.0, 6.537, 3.088], [-4.358, 4.358, 4.62], [-4.358, 8.716, 4.62], [0.0, 0.0, 4.62], [0.0, 4.358, 4.62], [0.0, 8.716, 4.62], [-6.537, 4.358, 6.152], [2.179, 4.358, 6.152], [2.179, 8.716, 6.152], [-2.179, 4.358, 6.152], [-2.179, 8.716, 6.152], [-2.358, 10.891, 7.744], [-6.42, 6.552, 7.674], [2.225, 6.516, 7.732], [-2.105, 2.193, 7.62], [-2.234, 6.531, 7.748], [-0.0, 10.887, 8.983], [0.104, 2.077, 9.091], [0.007, 6.718, 9.249], [-4.473, 11.015, 9.456], [-4.354, 6.529, 9.428], [-0.408, 4.308, 10.256], [-4.01, 8.785, 10.918], [-4.357, 4.139, 10.709], [0.539, 9.06, 10.802], [-0.639, 0.446, 11.527], [-1.756, 9.31, 11.898], [-2.09, 3.728, 12.156], [0.918, 6.694, 12.419], [-6.211, 3.372, 12.543], [-6.275, 7.906, 13.027], [-1.576, 7.647, 14.17], [-3.957, 5.71, 13.81], [2.729, 8.316, 14.437], [0.335, 10.42, 14.259], [-4.075, 9.864, 14.382], [-0.184, 4.097, 14.617], [-7.462, 4.969, 14.824], [-5.917, 7.438, 15.708], [-1.431, 8.987, 16.356], [3.009, 10.312, 16.158], [-2.417, 3.777, 16.478], [-2.315, 11.177, 16.589], [2.073, 5.166, 16.628], [-0.703, 6.345, 17.482], [3.582, 7.703, 17.544], [-5.032, 4.853, 17.591], [-3.939, 8.646, 17.834], [0.566, 10.127, 17.968], [0.501, 2.852, 17.888], [-2.319, 3.85, 18.923], [2.079, 5.217, 19.052], [-2.324, 11.118, 18.983], [-3.054, 6.09, 19.608], [1.332, 7.486, 19.642], [-7.389, 4.648, 19.642], [2.942, 9.974, 20.726], [-5.798, 7.091, 20.772], [-1.441, 8.529, 20.691], [-4.656, 10.918, 20.984], [-4.651, 3.646, 20.974], [-0.3, 5.112, 20.953], [-3.047, 6.082, 22.048], [1.31, 7.571, 22.061], [-7.401, 4.648, 22.074], [-3.793, 8.316, 22.755], [0.551, 9.83, 22.704], [0.568, 2.519, 22.787], [-2.153, 3.533, 23.904], [2.15, 5.002, 23.898], [-2.225, 10.797, 23.917]]}}], "notes_on_the_results": {"notes": ["in cells 2, 3 and 4 the two interfaces together are rich in the semiconductor's anions, as the search could choose among a face's endings and add atoms; a real contact with fewer to draw on could have another barrier", "at electron barriers under 0.15 eV the Fermi level is inside r²SCAN's own conduction band, whose electrons may hold the barrier up", "in all of its cells the two crystals have mixed, so the interface isn't abrupt: the barrier there is that of the mixed layer found, and not of the contact's own crystal and face, and the interface energy includes the heat of that reaction, as far as this thin cell and short search let it go", "the search could add or remove atoms at the chemical potentials given, as if from a reservoir, and the interface energy includes what that gained; had the two crystals been their only source, with pure elements left over or the alloy's proportions shifted, the same cells would give 0.38 J/m², or less if those elements reacted in turn", "along (001) this ordered alloy is a stack of pure planes, and the search tried only three of each face's four endings, so which parent compound's layer meets the contact, and a surplus of up to a plane, may come from that limit or from only a slight preference"]}, "run_times": ["structure search with the learned potential PET-MAD, 5 runs (109 to 177 atoms): 610 to 827 s each on 16 vCPUs (AMD EPYC, Intel Xeon).", "r²SCAN relaxation in our DFT code, 3 runs (109 to 171 atoms): 96 to 260 s each on 16 vCPUs (AMD EPYC).", "r²SCAN single point in our DFT code (109 atoms): 285 s on 16 vCPUs (AMD EPYC).", "r²SCAN single point in our DFT code, 3 runs (142 to 177 atoms): 105 to 208 s each on 60 vCPUs (AMD EPYC, Intel Xeon).", "r²SCAN relaxation in our DFT code (177 atoms): 386 s on 60 vCPUs (AMD EPYC)."]}